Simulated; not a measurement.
{"formula": "Cr2WF8", "space_group": "P-1", "property": "electronic permittivity and Born charges", "method": {"name": "HSE06 perturbation theory, with the ions held, on the structure from r²SCAN+U (U = 1 eV on Cr and 3 eV on W), in its magnetic order", "program": "dft", "known_error": "In our tests of HSE06 on 15 magnetic insulators, beside four in which it gave no value or didn't finish, the electronic permittivity was typically 6% from the measured one, and no crystal's mean error was much over 10%, except in two compounds of Eu, whose values were 20 and 51% too high, but no tested crystal had a moment on a 4d or 5d metal."}, "notes": ["The indices and the reflectance, at normal incidence, hold well below the gap and above the vibrations, and the polarisability is by Clausius and Mossotti's relation. A single permittivity is a mean over directions, and the single index and the reflectance follow from the mean electronic permittivity. The principal indices are listed lowest first, and the birefringence is their spread.", "Tensors have x along a and y in the plane of a and b, and a Born tensor is that of the atom at its site's listed position, with a row for each direction of the field. An element's sites are numbered in the structure's order.", "The structure's stability wasn't tested in HSE06.", "The values leave out spin–orbit coupling.", "The remaining notes are on the crystal's structure and ground state.", "The gap in r²SCAN+U may be too narrow, but a U on Mo or W can also open a gap in a crystal that is really a metal.", "The magnetic orders were compared without spin–orbit coupling, which is strong on W, and can change which is lowest.", "r²SCAN+U can choose the wrong magnetic order, or give one to a crystal that really has none."], "caution": "Some of these results are doubtful; see the notes after them.", "structure": {"cell": {"a": 4.01, "b": 5.866, "c": 6.536, "alpha": 68.66, "beta": 87.91, "gamma": 88.51}, "sites": [["Cr", "2i", 0.2386, 0.3516, 0.3919], ["W", "1a", 0, 0, 0], ["F", "2i", 0.2319, 0.1049, 0.6984], ["F", "2i", 0.2438, 0.6898, 0.1423], ["F", "2i", 0.2618, 0.6368, 0.6028], ["F", "2i", 0.2535, 0.1806, 0.1366]], "relaxed_in": "r²SCAN+U (U = 1 eV on Cr and 3 eV on W)", "starting_structure": "a calculated one from the Alexandria database"}, "values": {"electronic_permittivity": 2.59, "refractive_index": 1.61, "principal_refractive_indices": [1.572, 1.62, 1.638], "birefringence": 0.066, "reflectance_below_the_gap": 0.055, "electronic_polarisability_Å3_per_formula_unit": 11.8, "electronic_permittivity_tensor": [[2.49, 0.02, 0.05], [0.02, 2.62, -0.01], [0.05, -0.01, 2.67]], "born_charges_e": [{"site": "Cr", "mean": 2.44, "tensor": [[2.59, 0.07, 0.08], [0.01, 2.24, -0.07], [0.02, -0.14, 2.49]]}, {"site": "W", "mean": 4.37, "tensor": [[3.61, 0.09, 0.37], [0.12, 4.73, -0.09], [0.56, -0.04, 4.78]]}, {"site": "F1", "mean": -1.14, "tensor": [[-0.74, 0.02, 0.48], [-0.02, -0.59, 0.19], [0.41, 0.17, -2.1]]}, {"site": "F2", "mean": -1.15, "tensor": [[-0.79, 0.46, -0.32], [0.45, -1.6, 0.74], [-0.36, 0.72, -1.07]]}, {"site": "F3", "mean": -1.15, "tensor": [[-1.95, -0.07, -0.05], [-0.02, -0.81, -0.09], [-0.01, -0.11, -0.7]]}, {"site": "F4", "mean": -1.18, "tensor": [[-0.92, -0.52, -0.38], [-0.48, -1.61, -0.72], [-0.35, -0.63, -1.01]]}]}, "ground_state": {"method": "r²SCAN+U", "program": "dft", "energy_above_hull_meV_per_atom": 191, "magnetic_order": "antiferromagnetic"}, "notes_on_the_results": {"notes": ["Where the gap without exact exchange is narrow or closed, as it is here, HSE06's electronic permittivity can be far off.", "The remaining notes are on the crystal's structure and ground state.", "The lowest calculated mixture of competing phases rests on the fitted energy of W, with which that metal's compounds are usually off by 0.1 eV for each of its atoms, and seldom by over 0.3. Alloys and other metal-rich compounds of W are left out in r²SCAN+U, and one of them might lower the mixture."]}, "run_times": {"this_property": ["HSE06 single point (22 atoms, 36 k-points, spin-polarised): 4.5 min on 16 vCPUs (AMD EPYC).", "HSE06 DFPT permittivity and Born charges with their ground state (22 atoms, 36 k-points, further k-points of its own for the field's response, spin-polarised): 12 min on 32 vCPUs (Intel Xeon).", "Together these used 7.6 vCPU-hours."]}}